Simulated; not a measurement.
{"formula": "BaMg4Si3", "space_group": "P4/mmm", "property": "phonon-limited electrical resistivity", "method": {"name": "An attempt at harmonic phonons and their coupling to the electrons by linear response in r²SCAN, without spin–orbit coupling, and then at the Boltzmann equation, whose result our own script scales to the converged plasma energy", "program": "dft"}, "notes": ["The DFT code relaxed the crystal again in r²SCAN, where its volume is the same. Linear response gave its harmonic phonons and their coupling to the electrons, on a mesh that stands for a supercell 13 Å wide. The electrons' smearing of 0.4 eV, with which the phonons were calculated, can hide a weak charge-density wave. For the sums over the Fermi surface, the phonons and their coupling were interpolated onto a much denser mesh."], "caution": "Some of these results are doubtful; see the notes after them.", "structure": {"cell": {"a": 4.608, "c": 8.595}, "sites": [["Ba", "1a", 0, 0, 0], ["Mg", "4i", 0, 0.5, 0.3175], ["Si", "1b", 0, 0, 0.5], ["Si", "2h", 0.5, 0.5, 0.1425]], "relaxed_in": "r²SCAN", "starting_structure": "a measured one from the Crystallography Open Database"}, "values": {"resistivity_300K_microohm_cm": null}, "ground_state": {"method": "r²SCAN", "program": "dft", "energy_above_hull_meV_per_atom": 0, "magnetic_order": "none"}, "notes_on_the_results": {"notes": ["No value is given. It is a semimetal or a poor metal, with a plasma energy of 1.3 eV in r²SCAN, whose few carriers depend too much on the functional and the mesh.", "The run's numbers follow all the same. They may be far off.", "By the Boltzmann equation, phonons give a perfect crystal 109 μΩ cm at 300 K, as the inverse of its mean conductivity. It is 93.7 in the plane of a and b, and 164 along c.", "Carriers, in r²SCAN: a plasma energy of 1.29 eV, 0.10 states per eV per atom at the Fermi level, and a root mean square speed of 0.37 × 10⁶ m/s. The plasma energy is a root mean square over directions. It is 1.43 in the plane of a and b, and 0.966 along c.", "Scattering: λ = 0.17, and λ_tr = 0.19 with each collision counted by how much it turns the current. Half of λ_tr comes from phonons under 19.6 meV. The lifetime, by Drude's formula, is 26.7 fs.", "In μΩ cm, the resistivity is 1207 λ_tr over the square of the plasma energy in eV, times 0.93 for how fully 300 K excites the phonons, and times 0.86 for the rest: the current favours the states that scatter least, and the bands change within kT of the Fermi level. With only the temperature and the phonons' excitation changed, as in Ziman's formula, it rises by 0.379% per K at 300 K, and falls to 14 μΩ cm at 77 K, where that formula errs high. Half of the resistivity at 77 K comes from phonons under 15.2 meV.", "The mean free path, weighted by the current, is 15.1 nm. A square wire 8 nm wide along a, the best of three directions at right angles, would have 197 μΩ cm, if its walls scatter every electron diffusely. Wires in other directions may differ: in our two tests on cubic metals, they gave up to 7% more in NiAl, and about twice as much in ReO₃.", "By Drude's formula, the resistivity is scaled from the plasma energy on the Fermi surface's mesh to the converged one. The mean free path isn't scaled, and its change with the mesh isn't given. With an eighth of the points on the mesh for the Fermi surface, the resistivity comes out 22% lower, and changes by up to 33% along single directions, and the wire's differs by 8%. The density of states on the mesh for the Fermi surface is 5% above the converged one, so λ is probably about as much too high. The figure that is given for the states at the Fermi level is the converged one, and not the mesh's. The phonons' own mesh wasn't refined. At q = (0, 0, 0.5), q = (0.5, 0, 0.5) and q = (0.5, 0.5, 0.5) in the reciprocal axes of the cell that is given, where a distortion would double the primitive cell, the phonons are merely interpolated, so an instability there could be missed."], "on_the_method": {"known_error": "In our tests it gave 0.35 to 1.6 times the measured resistivities of 37 compounds, and typically 0.85 times. Those runs had passed the checks that this one failed."}}, "run_times": {"this_property": ["r²SCAN single point, 2 runs (8 atoms): 5 s (75 k-points) and 14 s (486 k-points) on 4 vCPUs (AMD EPYC).", "r²SCAN relaxation (8 atoms, 192 k-points, 2 steps): 9 s on 4 vCPUs (AMD EPYC).", "r²SCAN DFPT electron–phonon coupling with its ground state, Boltzmann resistivity and Eliashberg equations (8 atoms, 216 k-points, 8-point q-mesh, 4,096-point fine k- and q-mesh): 20 min on 16 vCPUs (AMD EPYC).", "Together these used 5.3 vCPU-hours."]}}